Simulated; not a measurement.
{"formula": "Ba3P2S8", "space_group": "P2_1/c", "property": "refractive index and optical absorption", "method": {"name": "r²SCAN+rVV10 by independent particles, moved to HSE06's gap, without excitons, local fields, phonons or spin–orbit coupling", "program": "dft", "known_error": "In our tests on 54 crystals with direct gaps over 1.2 eV, it missed the refractive index measured below the gap by 3% on average, while Abbe numbers were about a quarter too high, and absorption near the edge was often only half the measured."}, "notes": ["The onsets share the error of HSE06's gap. In our tests on 150 semiconductors to which it gave 1 to 4 eV, HSE06 missed the measured gap by 0.3 eV on average, and was up to about 1 eV too narrow in ionic ones.", "The remaining notes are on the crystal's structure and ground state.", "The gap in r²SCAN+rVV10 is typically 20 to 30% too narrow, by our tests."], "structure": {"cell": {"a": 17.304, "b": 6.592, "c": 11.683, "beta": 90.25}, "sites": [["Ba", "4e", 0.0731, 0.009, 0.341], ["Ba", "4e", 0.2517, 0.0487, 0.0226], ["Ba", "4e", 0.427, 0.5121, 0.1698], ["P", "4e", 0.1398, 0.5357, 0.1613], ["P", "4e", 0.3607, 0.0181, 0.3291], ["S", "4e", 0.0791, 0.7261, 0.5939], ["S", "4e", 0.0918, 0.2263, 0.5969], ["S", "4e", 0.1188, 0.5341, 0.333], ["S", "4e", 0.2502, 0.5628, 0.1058], ["S", "4e", 0.2499, 0.1077, 0.3021], ["S", "4e", 0.3822, 0.7467, 0.4059], ["S", "4e", 0.4147, 0.0099, 0.1729], ["S", "4e", 0.415, 0.2365, 0.4246]], "relaxed_in": "r²SCAN+rVV10", "starting_structure": "a calculated one from the Materials Project"}, "values": {"refractive_index_at_long_wavelengths": 2.22, "electronic_permittivity": 4.94, "refractive_index_at_589_nm": 2.31, "refractive_index_at_589_nm_by_polarisation": {"at 42° from a": 2.29, "along b": 2.31, "at 42° from c": 2.32}, "birefringence_at_long_wavelengths": 0.027, "birefringence_at_589_nm": 0.033, "abbe_number": 19, "onset_of_direct_absorption_at_1_per_μm_eV": 3.76, "onset_above_band_gap_eV": 0.54, "onset_of_direct_absorption_at_10_per_μm_eV": 4.29, "direct_absorption_at_589_nm_per_μm": 0, "efficiency_of_an_ideal_solar_cell_0.5_μm_thick_by_direct_absorption_percent": 0.5}, "ground_state": {"method": "r²SCAN+rVV10", "program": "dft", "energy_above_hull_meV_per_atom": 0, "magnetic_order": "none"}, "notes_on_the_results": {"notes": ["Every transition is moved up by 0.70 eV, which makes the least direct gap 3.22 eV, as in HSE06. That is also its band gap.", "The transition across r²SCAN+rVV10's least direct gap, at Γ, is forbidden or nearly so: its Kane energy 2|p|²/m is under 0.01 eV. The first transition at that point whose mean Kane energy is 1 eV or more lies 1.22 eV higher.", "Direct absorption that is under 1 per μm, but can still matter in a thick piece, begins at the least direct gap of 3.22 eV.", "Some polarisation reaches 1 per μm at 3.71 eV, and at 3.87 eV all of them do, a spread of 0.16 eV. The first polarisation lies along b and the last nearly perpendicular to the bc plane, 90° apart.", "Up to 10 eV, the mean ε₂, smoothed, has peaks of 7.4 at 7.0 eV and 7.3 at 8.5 eV."]}, "run_times": {"this_property": ["HSE06 single point with band energies (52 atoms, 4 k-points, bands at 6 k-points): 71 s on 32 vCPUs (AMD EPYC).", "r²SCAN+rVV10 single point with independent-particle optics, 2 runs (52 atoms, 18 k-points): 80 s (1 k-point for the optics, 164 empty bands) and 29 min (300 empty bands) on 16 vCPUs (AMD EPYC).", "Together these used 8.7 vCPU-hours."]}}